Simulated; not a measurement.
{"formula": "Be2NpI8", "space_group": "C2/m", "property": "Bader charges", "method": {"name": "r²SCAN+rVV10, with Bader's analysis of the density", "program": "our DFT code", "known_error": "In our tests on over 100 crystals, our DFT code's and VASP's mean charges of an element differed by 0.01 e in the median, and by about 0.3 e at most, in perchlorates, where our DFT code's match a calculation with all the electrons."}, "notes": ["Sites are numbered by element in the order of the structure's list, and are given only where an element's atoms differ by 0.05 e or more.", "A Bader charge is not an oxidation state: in a salt it's usually smaller, and in an alloy it also counts how the atoms share the space.", "Our own script averages the atoms' charges, and gives any maximum of the density on a bond between two like atoms of a non-metal or metalloid to those atoms.", "The values leave out spin–orbit coupling.", "The remaining notes are on the crystal's structure and ground state.", "A partly filled 5f shell has several states in r²SCAN, and a calculation can end in one that is up to 0.1 eV per atom above the lowest, with another gap and another ranking of the magnetic orders.", "The ground state's moments on neptunium are the spins alone, without the orbital moments that spin–orbit coupling brings. The real moments on neptunium, and their order, may be quite different, or they may vanish.", "r²SCAN puts the filled 5f levels of neptunium too high and the empty ones too low, so the real gap may be much wider than r²SCAN's, as it was by 1.5 to 2 eV in our tests of three dioxides.", "r²SCAN+rVV10 can choose the wrong magnetic order, or give one to a crystal that really has none."], "caution": "The crystal's structure or ground state is in some doubt; see the notes after the results.", "values": {"mean_charges_e": {"Be": 1.61, "Np": 1.89, "I": -0.64}, "charges_of_unlike_sites_e": {"I1": -0.61, "I2": -0.77, "I3": -0.59}, "mean_basin_volumes_Å3": {"Be": 2.7, "Np": 21.3, "I": 48.6}}, "structure": {"cell": {"a": 14.25, "b": 8.663, "c": 6.777, "beta": 92.74}, "sites": [["Be", "4i", 0.1797, 0, 0.6341], ["Np", "2a", 0, 0, 0], ["I", "4i", 0.1744, 0, 0.2689], ["I", "4i", 0.3359, 0, 0.7398], ["I", "8j", 0.092, 0.2297, 0.7421]], "relaxed_in": "r²SCAN+rVV10", "starting_structure": "a calculated one from the Alexandria database"}, "ground_state": {"method": "r²SCAN+rVV10", "program": "our DFT code", "energy_above_hull_meV_per_atom": 61, "magnetic_order": "antiferromagnetic"}, "notes_on_the_results": {"notes": ["The remaining notes are on the crystal's structure and ground state.", "The crystal's relaxation moved far from the starting structure.", "The ground state's band edges weren't searched for again with spin–orbit coupling, so its gap with that may be too wide."]}, "run_times": {"this_property": ["Our DFT code, r²SCAN+rVV10 single point with Bader charges (22 atoms, 48 k-points, spin-polarised): 11 min on 32 vCPUs (Intel Xeon)."]}}